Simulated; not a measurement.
{"molecule": "Se(NH2)(NEt2)", "what": "The cross section and rate for the ionisation of amido(diethylamido)selenium by electrons, with its polarisability, in the gas", "formula": "C4H12N2Se", "ligands": {"NH2": "amido", "NEt2": "diethylamido"}, "about": "Each species is calculated as one molecule in vacuum, in its lowest form found. Molecules are chosen to fill series, and some have never been made.", "series": ["The ions of M(NH2)(NEt2), in the gas", "The ions of Se(NEt2)X, in the gas", "The ions of Se(NH2)X, in the gas"], "method": {"structure": "The lowest form found of the neutral, a singlet, from starts that the learned potential OrbMol-v2 proposed. It was relaxed in ωB97X-D3(BJ), in PySCF.", "cross_section": "The binary-encounter-Bethe (BEB) model of Kim and Rudd (Phys. Rev. A 50, 3954), a formula with no fitted constant, on the binding and kinetic energies of Hartree–Fock orbitals from PySCF 2.15.1. Those are in def2-TZVP. The level with the largest share (95%) of the orbital that ωB97X-D3(BJ)'s ion lacks is moved to ωB97M-V's vertical ionisation energy, as is any that lies above that, and the others keep Hartree–Fock's energies, which are often too deep. The rates depend strongly on those levels, so they're rougher than the peak. It's the total over all the ions that a collision gives, but leaves out excitation followed by autoionisation. Orbitals of like energies are listed together. Atoms beyond Ne have that basis uncontracted, and SBKJC core potentials, after Huo and Kim (Chem. Phys. Lett. 319, 576). Ionisation from those cores is left out.", "on_G₀W₀'s_levels": "The same sum, on ωB97X-D3(BJ)'s orbitals in that basis, with their binding energies from PySCF's G₀W₀ (density-fitted, by analytic continuation), and with no level moved. Each estimates a band of the photoelectron spectrum, without spin–orbit coupling, though beyond about 20 eV a real band often breaks up into satellites. Levels that DFT puts deeper than 40 eV only keep DFT's energies, and are marked so. A level's make-up is Löwdin's, in the free atoms' orbitals.", "dipole_and_polarisability": "ωB97M-V without its VV10 term, in PySCF, with all electrons in x2c-TZVPPall and diffuse functions. The polarisability is the electronic part alone, from the dipole in small static fields."}, "checks_against_measurements": ["On 13 measured peak cross sections of main-group molecules (etchants, CO2 and halides of Si, Ga, Ge and Sn), BEB on Hartree–Fock's levels is off by a mean of 1.54 Å² (20.6%), and it misses the limits that were set beforehand (20% in values, 50% in their differences, and 85% of those with the right sign). Its mean signed error is -9.8%, and its largest is 3.71 Å². Its differences between related molecules are 38% off, and 10 of the 11 that are clearly not zero have the right sign. On those 13, BEB on G₀W₀'s levels is off by 22.7%, and misses the limits too. On 7 more (alcohols, oxides of nitrogen and C2H2), which are too few to judge, the two are off by 12.5% and 20.6%, or 16.1% and 19.5% with a rough value for SiMe4.", "The rates, and the cross sections away from the peak, aren't checked.", "On 240 measured photoelectron bands up to 20 eV, of 50 small closed-shell molecules with no metal (matched in order), G₀W₀ is off by a mean of 0.24 eV (1.6%) and at most 1.0 eV, which passes the limit of 3% that was set beforehand. On 58 measured first bands of closed shells, many with heavy atoms, G₀W₀ is off by a mean of 0.15 eV (1.3%) and at most 0.5 eV, which passes the limit of 3% that was set beforehand. Radicals' aren't checked.", "On 16 measured polarisabilities (of hydrides, halides, three metallocenes and OsO4), ωB97M-V is off by a mean of 0.31 Å³ (3.6%), which passes the limit of 6% that was set beforehand, as do its trends. It had no case like this one, so this counts as unchecked."], "vertical_ionisation_energy_eV": {"ωB97M-V": 8.42, "PBE0-D3(BJ)": 8.3, "r²SCAN-D4": 8.15, "B2GP-PLYP-D3(BJ)": 8.38, "CCSD(T)": 8.48}, "Hartree–Fock_orbitals_[binding_eV,kinetic_eV,electrons]": [[8.9, 20.0, 2, "moved to the ionisation energy"], [10.0, 43.5, 2], [11.4, 40.0, 2], [12.4, 32.0, 2], [13.1, 31.4, 2], [13.4, 36.6, 2], [13.9, 30.5, 2], [14.2, 27.5, 2], [14.4, 30.6, 2], [15.2, 29.0, 2], [16.2, 34.0, 2], [16.3, 25.5, 2], [17.4, 31.0, 2], [17.8, 25.1, 2], [18.2, 33.7, 2], [21.0, 33.4, 2], [22.7, 37.2, 2], [24.3, 26.3, 2], [26.5, 36.5, 2], [28.1, 36.1, 2], [31.4, 46.6, 2], [33.3, 42.1, 2], [305.7, 435.9, 8], [423.6, 602.0, 4]], "BEB_cross_section_Å²": {"10 eV": 0.42, "12 eV": 1.2, "15 eV": 2.97, "20 eV": 6.99, "30 eV": 13.1, "50 eV": 18.1, "70 eV": 19.2, "100 eV": 18.6, "200 eV": 14.7, "500 eV": 8.56, "1000 eV": 5.18}, "its_peak": {"eV": 74, "Å²": 19.2}, "BEB_rate_coefficient_for_Maxwellian_electrons_m³_per_s": {"kT = 2 eV": {"value": 6.5e-16, "with_the_methods'_highest_and_lowest_ionisation_energies": [6.4e-16, 7.4e-16]}, "kT = 3 eV": {"value": 4.5e-15, "with_the_methods'_highest_and_lowest_ionisation_energies": [4.4e-15, 4.8e-15]}, "kT = 5 eV": {"value": 2.7e-14, "with_the_methods'_highest_and_lowest_ionisation_energies": [2.6e-14, 2.8e-14]}, "kT = 10 eV": {"value": 1.3e-13, "with_the_methods'_highest_and_lowest_ionisation_energies": [1.3e-13, 1.4e-13]}}, "on_G₀W₀'s_levels": {"G₀W₀_levels_[binding_eV,kinetic_eV,electrons,make-up]": [[8.5, 20.5, 2, "92% Se 4p"], [8.8, 44.8, 2, "77% N 2p"], [10.4, 43.9, 2, "69% N 2p"], [11.6, 30.4, 2, "32% N 2p, 31% Se 4p"], [12.3, 31.3, 2, "54% C 2p, 43% H 1s"], [12.5, 38.1, 2, "69% C 2p"], [13.1, 31.2, 2, "55% C 2p, 38% H 1s"], [13.4, 29.3, 4, "45% C 2p, 30% H 1s"], [14.2, 30.1, 2, "58% C 2p, 25% H 1s"], [14.9, 34.1, 2, "36% C 2p, 36% N 2p"], [15.3, 26.1, 2, "63% C 2p, 30% H 1s"], [16.0, 31.8, 2, "49% C 2p, 27% N 2p"], [16.3, 25.8, 2, "49% C 2p, 21% H 1s"], [16.9, 33.8, 2, "58% N 2p, 29% H 1s"], [18.9, 34.7, 2, "24% H 1s, 24% C 2p"], [20.3, 38.4, 2, "39% C 2s, 33% H 1s"], [21.6, 28.7, 2, "30% Se 4s, 21% N 2p"], [23.2, 36.2, 2, "39% C 2s, 23% H 1s"], [24.5, 37.0, 2, "57% C 2s, 24% H 1s"], [27.0, 46.9, 2, "55% N 2s, 22% H 1s"], [28.2, 41.5, 2, "43% N 2s, 20% C 2s"], [279.8, 435.5, 8, "99% C 1s", "DFT's"], [392.3, 601.4, 4, "100% N 1s", "DFT's"]], "BEB_cross_section_Å²": {"10 eV": 0.535, "12 eV": 1.52, "15 eV": 3.85, "20 eV": 8.6, "30 eV": 15.4, "50 eV": 20.7, "70 eV": 21.7, "100 eV": 20.8, "200 eV": 16.3, "500 eV": 9.42, "1000 eV": 5.68}, "its_peak": {"eV": 70, "Å²": 21.7}, "BEB_rate_coefficient_for_Maxwellian_electrons_m³_per_s": {"kT = 2 eV": 8.2e-16, "kT = 3 eV": 5.6e-15, "kT = 5 eV": 3.3e-14, "kT = 10 eV": 1.6e-13}, "agreement": "Its first level, at 8.54 eV, is 1% above ωB97M-V's vertical ionisation energy without its spin–orbit shift. Its peak is 13% above that on Hartree–Fock's levels, and its rate at kT = 3 eV is 25% above theirs."}, "in_ωB97M-V": {"dipole_moment_D": 2.17, "mean_polarisability_Å³": 14.4}, "atoms_in_ωB97X-D3(BJ)_Å": "Se 0.000 0.000 0.000; N 0.512 1.652 -0.599; H -0.049 2.007 -1.361; H 1.499 1.729 -0.806; C -2.058 -1.090 -2.265; C -0.575 -0.930 -2.564; N 0.285 -1.153 -1.398; C 1.691 -1.335 -1.771; C 2.546 -1.912 -0.652; H -2.417 -0.324 -1.563; H -2.254 -2.077 -1.818; H -2.642 -1.004 -3.195; H -0.379 0.062 -3.023; H -0.279 -1.676 -3.321; H 2.133 -0.386 -2.142; H 1.703 -2.029 -2.628; H 2.113 -2.857 -0.288; H 2.620 -1.223 0.201; H 3.564 -2.113 -1.021", "run_times": ["ωB97X-D3(BJ) relaxations of a neutral species, with its vibrations, and its single points in four functionals and with spin–orbit coupling, and its ions at that structure, its Hartree–Fock orbitals and its dipole in small fields, in PySCF (19 atoms): 694 s on 8 vCPUs (AMD EPYC).", "ωB97X-D3(BJ) single points of a neutral and its cation, with the neutral's Hartree–Fock orbitals and G0W0 levels, in PySCF (19 atoms): 366 s on 8 vCPUs (AMD EPYC)."]}